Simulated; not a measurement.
{"formula": "GaTeF", "space_group": "Pm", "property": "point defect", "of": {"defect": "O on F's site", "site": ["F", "1a", 0.6996, 0, 0.7894]}, "method": {"name": "HSE06 supercell at one k-point, with the atoms held where r²SCAN+rVV10 left them after a search in PBEsol, and corrected for its size", "program": "VASP 6.6.1, with our DFT code for the band gap and the permittivities, and pydefect 0.10.1 for the correction"}, "notes": ["Charges from +1 to −1 were calculated, in a supercell of 48 atoms whose images lie 10.5 Å apart. There, at one mean-value k-point, away from Γ, VASP relaxed eleven defect structures with PBEsol, and then, with r²SCAN+rVV10, the best at each charge that the defect held. A relaxation stops, often at its first step in the second functional, once it is predicted to gain under 4 meV more in the first or 8 meV in the second, and that gain is counted. One that runs out of steps may have up to 50 meV left. The size correction (after Kumagai and Oba) uses a static permittivity of 6.1 to 15.0 by axis. Of two sites it is on the one that is lowest at a charge of −1, by 0.08 eV in PBEsol. Its other charges were started only there, and on another site its levels may differ.", "Only the nearest neighbours are listed, so longer bonds may be left out.", "The remaining notes are on the crystal's structure and ground state.", "The gap in r²SCAN+rVV10 is typically 20 to 30% too narrow, by our tests.", "With spin–orbit coupling a gap in r²SCAN+rVV10 is usually too narrow, so it needn't be nearer the real one than the gap without."], "caution": "Some of these results are doubtful; see the notes after them.", "values": {"host_band_gap_eV": 2.88, "stable_charges": [1, -1], "transition_levels": [{"charges": "+1/-1", "above_valence_band_eV": 1.83, "below_conduction_band_eV": 1.05}]}, "structure": {"cell": {"a": 5.238, "b": 4.129, "c": 6.545, "beta": 105.33}, "sites": [["Ga", "1a", 0, 0, 0], ["Ga", "1b", 0.1374, 0.5, 0.5249], ["Te", "1a", 0.8468, 0, 0.3501], ["Te", "1b", 0.2873, 0.5, 0.9383], ["F", "1a", 0.6996, 0, 0.7894], ["F", "1b", 0.4294, 0.5, 0.433]], "relaxed_in": "r²SCAN+rVV10", "starting_structure": "a calculated one from the Alexandria database"}, "ground_state": {"method": "r²SCAN+rVV10", "program": "our DFT code", "energy_above_hull_meV_per_atom": 112, "magnetic_order": "none"}, "notes_on_the_results": {"notes": ["VASP then ran HSE06 on four of the defect's structures and on the perfect cell, with the atoms held. Those are the states that were stable in r²SCAN or might become so, and the hybrid hasn't tested any other charge. The valence-band top is the perfect cell's highest level, moved by r²SCAN's step from its k-point to the true top, and the gap of 2.9 eV is HSE06's by our DFT code. These values leave out spin–orbit coupling, which narrows the ground state's gap by 0.24 eV.", "As the Fermi level rises through the gap, the defect's charge goes from +1 to −1. (+1/−1) lies 1.83 eV above the valence-band top and 1.05 eV below the conduction-band bottom. It takes more than one electron at once (negative U), and there the charge 0 lies 0.63 eV higher.", "Counting from the valence-band top, the study from r²SCAN+rVV10's energies, in the same gap, has (+1/−1) at 1.71 eV.", "At a charge of −1, it has 1 Ga at 1.80 Å, where F had 1 Ga at 1.80 Å, and lies 0.4 Å off the site. At a charge of +1, it has 1 Ga at 1.86 Å and 1 Te at 1.95 Å, where F had 1 Ga at 1.80 Å, and one F atom has moved 2.0 Å towards the defect's site.", "At a charge of +1, 0 and −1 at least one starting structure didn't settle, or rearranged the whole cell, and is left out.", "HSE06 often makes so wide a gap too narrow, by a few tenths of an eV or, in the widest, by over 2 eV, so levels may lie further from one edge or both than is given, and one just inside the true gap may be missed.", "The remaining notes are on the crystal's structure and ground state.", "The crystal's relaxation moved far from the starting structure."], "on_the_method": {"known_error": "Only two deep acceptors' levels were checked, which were 0.06 and 0.13 eV deeper than measured."}}, "run_times": {"this_property": ["Our DFT code, r²SCAN single point, 2 runs (6 atoms): 7 s (72 k-points) and 14 s (280 k-points) on 4 vCPUs (AMD EPYC).", "Our DFT code, r²SCAN single point with band energies, 5 runs (6 atoms): from 7 s (72 k-points, bands at 10 k-points) to 14 s (150 k-points, bands at 4 k-points) on 4 vCPUs, summing to 47 s.", "Our DFT code, HSE06 single point with band energies (6 atoms, 72 k-points, bands at 3 k-points): 42 s on 16 vCPUs (AMD EPYC).", "Our DFT code, r²SCAN DFPT Γ-point phonons, permittivity and Born charges with their ground state (6 atoms, 120 k-points, further k-points of its own for the field's response): 24 s on 16 vCPUs (AMD EPYC).", "pydefect, finite-size charge corrections, 16 runs: 2 to 4 s each on 4 vCPUs, summing to 37 s.", "Its runs, timed or not, include those on the perfect crystal, and the semilocal search for the defect's structures."]}}